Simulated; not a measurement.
{"material": "amorphous Ge₁₉Se₈₁", "family": "infrared chalcogenide glasses", "design": {"base": "Se", "second": "Ge", "second_percent": 19, "third": null, "third_percent": 0, "fourth": null, "fourth_percent": 0}, "nominal_atomic_percent": {"Ge": 19.0, "Se": 81.0}, "method": "One cell of this glass, which learned potentials quenched from the melt and DFT then relaxed. One cell's values scatter about the glass's. The melts were cooled under a load, which was chosen to bring six trial glasses near their measured densities. So fast a quench leaves more disorder than a real glass has, and the composition may really crystallise or unmix. VASP then calculated the cells in r²SCAN+rVV10 at one k-point, without spin. A cell counts as relaxed if no force is over 0.15 eV/Å. A learned potential proposes how the ions follow a strain or a field, and directions in which it slides are pinned. That can leave one cell's modulus a fifth too high. The moduli are Voigt's averages, an upper bound. Neighbours are counted within 0.4 Å of the sum of their covalent radii but not across four-membered rings, and their means are over the atoms. The mean bond length averages each kind of bond's median. The formation energy is from the elements' crystals and molecules, whose runs had their own cutoff and k-meshes, with no correction. The electrons' responses are plain r²SCAN's. The spectrum is of independent electrons on a finer mesh, with the empty bands raised by HSE06's shift. Tauc's line is fitted where α is 100,000 to 400,000 per cm. The index is at 1550 nm, from that spectrum alone. The index leaves out the defects' absorption, below the Tauc gap or under 0.25 eV in r²SCAN. A nearly gapless cell's index can be a fifth from the others'.", "check_against_measurements": {"summary": "Against measurements on chalcogenide films and glasses, this method's mean error, and its root-mean-square error in a change, were: density 3% low and 4% (32 cases, and 1 with no value); Young's modulus 14% low and 20% (32 cases); index 7% high and 11% (18 cases); dielectric constant κ 4% high and 24% (8 cases, and 2 with no value); Tauc gap 22% low and 29% (27 cases). Over amorphous materials of all sorts, they were 1% high and 2% for 50 bond lengths, and 1% high and 13% for 53 coordination numbers. Between like materials the Tauc gap did no better than predicting no change. There were too few cases to judge dielectric constant κ. No formation energy or thermal conductivity was compared.", "properties": {"density": {"bar": "met", "least_change_taken_as_resolved": "10%"}, "Young's modulus": {"bar": "missed, with an error in a change of 20%, against a bar of 13% and 44% for predicting no change", "least_change_taken_as_resolved": "22%"}, "refractive index": {"bar": "missed, with an error in a change of 11%, against a bar of 3.5% and 22% for predicting no change", "least_change_taken_as_resolved": "13%"}, "mean bond length": {"bar": "missed, with an error in a change of 2.7% among films, against a bar of 2% and 22% for predicting no change", "least_change_taken_as_resolved": "4%"}, "mean coordination number": {"bar": "missed, with an error in a change of 13% (15% among films), against a bar of 10% and 69% for predicting no change", "least_change_taken_as_resolved": "17%"}}, "failed": {"Tauc gap, between like materials": "an error in a change of 29%, against a bar of 9% and 24% for predicting no change"}}, "atoms_in_the_cell": {"Ge": 19, "Se": 81}, "density_g_per_cm3": 4.139, "youngs_modulus_gpa": 11.555, "mean_coordination": 2.38, "mean_bond_length_angstrom": 2.375, "formation_energy_ev_per_atom": -0.077, "bulk_modulus_gpa": 9.512, "shear_modulus_gpa": 4.453, "failures": [], "structure_from_the_learned_potential": {"cubic_cell_side_angstrom": 14.569, "positions_angstrom": {"Ge": [[0.028, 13.81, 11.049], [11.03, 10.687, 8.61], [11.77, 9.354, 11.991], [3.095, 14.544, 1.921], [0.52, 11.604, 2.667], [13.095, 1.642, 12.262], [9.354, 12.948, 7.502], [0.876, 3.785, 5.643], [2.831, 1.369, 7.556], [5.851, 4.973, 5.893], [7.967, 3.119, 10.067], [14.431, 11.549, 13.867], [6.513, 2.184, 12.484], [6.053, 11.749, 7.192], [8.542, 10.959, 0.27], [14.188, 6.622, 12.704], [5.249, 12.152, 0.964], [1.599, 8.226, 9.864], [4.756, 9.872, 9.689]], "Se": [[6.36, 10.889, 13.879], [2.715, 13.794, 8.592], [4.481, 3.191, 5.167], [1.857, 13.348, 3.567], [4.13, 12.059, 5.857], [8.55, 3.388, 12.357], [0.022, 1.932, 2.408], [3.58, 13.457, 14.46], [9.403, 1.735, 4.341], [10.537, 14.315, 4.064], [9.119, 11.767, 9.534], [13.127, 4.051, 5.118], [4.792, 7.975, 11.13], [5.078, 1.622, 6.813], [4.973, 2.899, 14.169], [10.66, 8.741, 7.274], [1.877, 2.868, 9.111], [1.664, 5.171, 3.869], [8.228, 5.069, 8.725], [3.383, 6.64, 9.789], [2.5, 10.25, 9.02], [6.002, 5.512, 8.237], [1.727, 4.751, 7.696], [9.527, 8.816, 2.836], [6.688, 14.399, 12.834], [13.177, 6.266, 8.345], [13.311, 3.231, 0.946], [12.263, 14.236, 11.195], [12.395, 10.304, 14.06], [7.027, 5.268, 1.863], [9.658, 13.057, 0.024], [8.522, 10.926, 2.646], [11.595, 12.313, 6.977], [1.142, 6.94, 5.497], [5.128, 0.429, 3.121], [11.851, 1.875, 14.284], [12.988, 3.607, 10.874], [12.782, 10.511, 10.192], [1.314, 10.382, 0.809], [9.391, 8.825, 14.211], [11.097, 7.192, 8.967], [0.085, 10.296, 4.612], [2.185, 2.108, 1.434], [4.995, 6.91, 4.846], [11.917, 3.42, 6.971], [14.545, 8.148, 8.123], [6.243, 9.504, 7.902], [11.924, 6.941, 12.145], [12.375, 1.038, 7.064], [7.891, 12.253, 5.777], [0.835, 1.014, 12.417], [2.067, 8.964, 4.891], [9.376, 9.406, 11.892], [1.01, 8.453, 12.173], [6.644, 6.159, 14.329], [14.529, 6.661, 0.49], [5.901, 13.282, 9.026], [12.341, 7.043, 3.353], [12.702, 0.384, 4.905], [7.828, 3.07, 1.353], [5.309, 10.585, 4.348], [11.803, 9.316, 3.497], [9.59, 1.475, 9.5], [0.999, 11.783, 11.825], [4.145, 10.53, 2.382], [12.974, 12.531, 2.09], [1.445, 1.482, 5.587], [5.691, 2.523, 10.277], [7.166, 7.874, 4.325], [12.225, 6.56, 1.098], [9.914, 2.973, 2.372], [4.592, 5.145, 13.682], [8.679, 0.653, 7.482], [5.509, 11.815, 10.857], [8.633, 6.674, 5.696], [6.742, 13.669, 2.022], [0.346, 13.779, 8.704], [8.958, 13.905, 12.536], [0.4, 4.633, 11.601], [8.004, 4.507, 5.029], [14.043, 13.669, 0.318]]}}, "structure_relaxed_by_dft": {"cubic_cell_side_angstrom": 14.612, "positions_angstrom": {"Ge": [[0.111, 14.032, 11.207], [11.077, 10.916, 8.671], [11.829, 9.46, 11.986], [3.186, 14.444, 2.107], [0.588, 11.472, 2.66], [13.212, 1.797, 12.408], [9.379, 13.215, 7.583], [1.105, 3.702, 5.558], [3.107, 1.485, 7.6], [6.022, 4.892, 5.915], [8.067, 3.327, 10.147], [14.499, 11.581, 13.895], [6.504, 2.09, 12.428], [6.096, 11.951, 7.3], [8.644, 11.004, 0.337], [14.204, 6.711, 12.634], [5.448, 12.182, 1.086], [1.52, 8.296, 9.896], [4.698, 9.917, 9.578]], "Se": [[6.482, 10.965, 13.961], [2.873, 14.058, 8.83], [4.918, 3.006, 5.004], [1.762, 13.303, 3.638], [4.057, 12.158, 6.127], [8.417, 3.482, 12.52], [0.08, 1.631, 2.521], [3.706, 13.447, 0.037], [9.296, 1.883, 4.223], [10.376, 14.435, 4.054], [9.153, 11.992, 9.598], [13.391, 4.032, 5.062], [4.744, 8.122, 11.146], [5.357, 1.537, 6.784], [4.582, 2.624, 13.772], [10.65, 9.023, 7.293], [2.328, 3.218, 8.998], [1.801, 4.977, 3.632], [7.984, 5.439, 9.003], [3.267, 6.67, 10.03], [2.461, 10.203, 8.825], [5.787, 5.411, 8.26], [1.961, 4.956, 7.402], [9.567, 8.772, 2.769], [6.746, 14.376, 12.923], [13.048, 6.398, 8.287], [13.411, 3.127, 1.277], [12.38, 14.426, 11.305], [12.5, 10.28, 14.095], [6.077, 4.533, 1.979], [9.693, 13.147, 0.099], [8.607, 10.916, 2.726], [11.6, 12.531, 7.005], [0.903, 6.747, 4.997], [5.153, 14.444, 3.512], [11.962, 1.975, 14.43], [13.079, 3.67, 10.894], [12.856, 10.659, 10.212], [1.403, 10.386, 0.734], [9.472, 8.879, 14.247], [11.035, 7.429, 8.965], [0.353, 10.122, 4.636], [2.299, 2.019, 1.71], [5.036, 6.698, 4.671], [12.166, 3.441, 6.935], [14.601, 8.108, 8.068], [6.332, 9.654, 7.888], [11.944, 7.035, 12.059], [12.483, 1.063, 6.973], [7.866, 12.583, 5.85], [0.879, 1.138, 12.677], [2.243, 8.693, 4.828], [9.442, 9.561, 11.936], [0.904, 8.626, 12.184], [6.05, 5.873, 0.118], [14.5, 6.552, 0.374], [6.023, 13.38, 9.224], [12.216, 6.811, 3.191], [12.579, 0.389, 4.768], [7.292, 2.621, 1.244], [5.159, 10.522, 4.676], [11.872, 9.113, 3.401], [9.855, 1.878, 9.421], [1.05, 11.952, 11.865], [4.282, 10.635, 2.551], [13.045, 12.4, 2.152], [1.661, 1.407, 5.696], [5.919, 2.363, 10.14], [7.089, 7.823, 4.141], [12.187, 6.351, 0.92], [9.449, 2.882, 2.09], [4.287, 4.889, 13.398], [8.759, 0.898, 7.569], [5.361, 11.814, 10.876], [8.468, 7.045, 5.862], [6.885, 13.815, 2.044], [0.49, 14.196, 8.884], [9.024, 13.91, 12.603], [0.439, 4.826, 11.402], [8.318, 4.745, 5.378], [14.065, 13.631, 0.41]]}}, "run_times": ["melt and quench on a learned NEP in LAMMPS, and an anneal on PET-MAD-S 1.6, 6 runs (100 atoms): 662 to 1,177 s each on 4 vCPUs (AMD EPYC, Intel Xeon).", "r²SCAN+rVV10 relaxation in VASP, 6 runs (100 atoms): 343 to 1,573 s each on 16 vCPUs (AMD EPYC, Intel Xeon).", "r²SCAN response to a field in VASP, 4 runs (100 atoms): 1,077 to 2,618 s each on 16 vCPUs (AMD EPYC, Intel Xeon).", "r²SCAN+rVV10 force constants in VASP, 4 runs (100 atoms): 422 to 824 s each on 16 vCPUs (AMD EPYC, Intel Xeon).", "r²SCAN+rVV10 elastic constants in VASP, 6 runs (100 atoms): 700 to 1,347 s each on 16 vCPUs (AMD EPYC, Intel Xeon).", "HSE06 levels in VASP, 4 runs (100 atoms): 149 to 388 s each on 16 vCPUs (AMD EPYC, Intel Xeon).", "r²SCAN optical spectrum in VASP, 4 runs (100 atoms): 370 to 726 s each on 16 vCPUs (AMD EPYC, Intel Xeon)."]}